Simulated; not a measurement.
{"material": "amorphous Si₀.₆Be₀.₄O₀.₉₇N₀.₄₂ on 4H-SiC", "family": "amorphous insulators on GaN and silicon carbide", "design": {"channel": "4H-SiC", "host": "Si", "guest": "Be", "share": 0.4, "nitrogen": 0.3}, "what": "one periodic stack of amorphous Si₀.₆Be₀.₄O₀.₉₇N₀.₄₂ and 4H-SiC(0001), with two interfaces", "formula": "Be20C120H24N24O56Si150", "method": "Quenched from the melt with the learned potential PET-MAD, and partly relaxed in r²SCAN with the channel's inner planes held. The barriers use this stack's line-up, HSE06 edges for the channel, and dielectric-dependent PBE0 edges for the vibrating glass. The channel is two mirrored halves, whose backs are capped with hydrogen and face each other across a gap.", "check_against_measurements": {"summary": "Barriers for holes were compared with 18 photoemission values from three groups, mostly of simple oxides on GaN. A change of insulator within one group's values was 0.63 eV off, against 1.03 eV for predicting no change, but among the metal oxides alone it was hardly better than predicting no change. Barriers for electrons failed the same check (1.6 eV off, no better than no change), and oxynitrides, the interface's own dipole and the other properties are unchecked.", "properties": {"barrier for holes": {"bar": "missed, with an error in a change of 0.63 eV, where 0.5 was allowed and predicting no change gives 1.03", "least_change_taken_as_resolved": "0.65 eV"}}, "failed": {"barrier for electrons": "an error in a change of 1.63 eV, against a bar of 0.50 and 1.60 for predicting no change"}}, "known_limit": "Against 12 measured cases on GaN and SiC, ten of this method's conduction edges were within about 0.8 eV, as often high as low. MgO's was about 3 eV too low, and that of an oxide of Al and Ti 1.5 eV too high. So a change in the barrier for electrons between insulators was no better than predicting none.", "caveats": ["By our own rule, a cell is partly crystallised if its cations' strongest Bragg peak is over half a perfect crystal's. Glassy ones have 0.15 to 0.4 of it, and some lie between.", "The hybrid's gaps of these glasses can miss those of real films by about 2 eV either way. Silica's is 9.9 eV against a measured 8.9 (Afanas'ev and Stesmans, 2000), and MgO's barriers on GaN are 2.3 eV for holes and 0.1 for electrons, against a measured 1.2 and 2.8 (Supardan and colleagues, 2019)."], "against_photoemission": "This very pair wasn't compared. In the check's SiO₂ on 4H-SiC, the insulator's conduction edge over the channel's valence edge is 0.13 eV above one group's measured value, and the barrier for holes is 0.88 eV above one group's measured value. Nitrogen moves the valence edge, and this design may miss by another amount.", "quench_ps": 13.8, "partly_crystallised": false, "strongest_bragg_peak_of_the_cations": 0.226, "barriers_ev": {"electrons": 2.503, "holes": 1.316}, "r2scan_gap_at_one_k_point_ev": 0.794, "largest_force_left_ev_angstrom": 0.117, "structure_from_learned_potential": {"lattice_angstrom": [[9.228, 5.328, 0.0], [-9.228, 5.328, 0.0], [0.0, 0.0, 45.752]], "sites_fractional": [["Si", 0.9973, 0.5001, 0.6001], ["Si", 0.1596, 0.8297, 0.6013], ["Si", 0.9985, 0.006, 0.6006], ["Si", 0.1681, 0.3329, 0.601], ["Si", 0.3324, 0.6665, 0.5921], ["Si", 0.3348, 0.1676, 0.5972], ["Si", 0.5068, 0.5026, 0.598], ["Si", 0.6724, 0.8368, 0.5971], ["Si", 0.4964, 0.9979, 0.6004], ["Si", 0.6662, 0.3313, 0.5981], ["Si", 0.8289, 0.6661, 0.5986], ["Si", 0.8343, 0.1706, 0.5989], ["C", 0.1648, 0.6658, 0.5857], ["C", 0.3295, 0.9958, 0.586], ["C", 0.1681, 0.1689, 0.5856], ["C", 0.3351, 0.4995, 0.5868], ["C", 0.5, 0.8344, 0.586], ["C", 0.5018, 0.3347, 0.5843], ["C", 0.6668, 0.6682, 0.5836], ["C", 0.835, 0.0059, 0.5846], ["C", 0.6642, 0.1633, 0.5852], ["C", 0.8319, 0.5003, 0.5851], ["C", 0.9967, 0.8354, 0.5867], ["C", 0.0032, 0.3361, 0.5859], ["Si", 0.1656, 0.6664, 0.5436], ["Si", 0.3322, 0.999, 0.5444], ["Si", 0.1661, 0.1666, 0.5443], ["Si", 0.3331, 0.4989, 0.5436], ["Si", 0.5003, 0.8346, 0.5434], ["Si", 0.501, 0.3338, 0.5434], ["Si", 0.6674, 0.6667, 0.5432], ["Si", 0.8344, 0.0017, 0.5438], ["Si", 0.6661, 0.1659, 0.5439], ["Si", 0.8328, 0.4997, 0.544], ["Si", 0.9995, 0.8343, 0.5447], ["Si", 0.0003, 0.3333, 0.5444], ["C", 0.1667, 0.5, 0.5303], ["C", 0.3333, 0.8333, 0.5303], ["C", 0.1667, 1.0, 0.5303], ["C", 0.3333, 0.3333, 0.5303], ["C", 0.5, 0.6667, 0.5303], ["C", 0.5, 0.1667, 0.5303], ["C", 0.6667, 0.5, 0.5303], ["C", 0.8333, 0.8333, 0.5303], ["C", 0.6667, 1.0, 0.5303], ["C", 0.8333, 0.3333, 0.5303], ["C", 0.0, 0.6667, 0.5303], ["C", 0.0, 0.1667, 0.5303], ["Si", 0.1667, 0.5, 0.4889], ["Si", 0.3333, 0.8333, 0.4889], ["Si", 0.1667, 1.0, 0.4889], ["Si", 0.3333, 0.3333, 0.4889], ["Si", 0.5, 0.6667, 0.4889], ["Si", 0.5, 0.1667, 0.4889], ["Si", 0.6667, 0.5, 0.4889], ["Si", 0.8333, 0.8333, 0.4889], ["Si", 0.6667, 1.0, 0.4889], ["Si", 0.8333, 0.3333, 0.4889], ["Si", 0.0, 0.6667, 0.4889], ["Si", 0.0, 0.1667, 0.4889], ["C", 0.1667, 0.6667, 0.4751], ["C", 0.3333, 0.0, 0.4751], ["C", 0.1667, 0.1667, 0.4751], ["C", 0.3333, 0.5, 0.4751], ["C", 0.5, 0.8333, 0.4751], ["C", 0.5, 0.3333, 0.4751], ["C", 0.6667, 0.6667, 0.4751], ["C", 0.8333, 0.0, 0.4751], ["C", 0.6667, 0.1667, 0.4751], ["C", 0.8333, 0.5, 0.4751], ["C", 0.0, 0.8333, 0.4751], ["C", 0.0, 0.3333, 0.4751], ["Si", 0.1667, 0.6667, 0.4339], ["Si", 0.3333, 0.0, 0.4339], ["Si", 0.1667, 0.1667, 0.4339], ["Si", 0.3333, 0.5, 0.4339], ["Si", 0.5, 0.8333, 0.4339], ["Si", 0.5, 0.3333, 0.4339], ["Si", 0.6667, 0.6667, 0.4339], ["Si", 0.8333, 0.0, 0.4339], ["Si", 0.6667, 0.1667, 0.4339], ["Si", 0.8333, 0.5, 0.4339], ["Si", 0.0, 0.8333, 0.4339], ["Si", 0.0, 0.3333, 0.4339], ["C", 1.0, 0.5, 0.4202], ["C", 0.1667, 0.8333, 0.4202], ["C", 0.0, 0.0, 0.4202], ["C", 0.1667, 0.3333, 0.4202], ["C", 0.3333, 0.6667, 0.4202], ["C", 0.3333, 0.1667, 0.4202], ["C", 0.5, 0.5, 0.4202], ["C", 0.6667, 0.8333, 0.4202], ["C", 0.5, 1.0, 0.4202], ["C", 0.6667, 0.3333, 0.4202], ["C", 0.8333, 0.6667, 0.4202], ["C", 0.8333, 0.1667, 0.4202], ["Si", 1.0, 0.5, 0.3788], ["Si", 0.1667, 0.8333, 0.3788], ["Si", 0.0, 0.0, 0.3788], ["Si", 0.1667, 0.3333, 0.3788], ["Si", 0.3333, 0.6667, 0.3788], ["Si", 0.3333, 0.1667, 0.3788], ["Si", 0.5, 0.5, 0.3788], ["Si", 0.6667, 0.8333, 0.3788], ["Si", 0.5, 1.0, 0.3788], ["Si", 0.6667, 0.3333, 0.3788], ["Si", 0.8333, 0.6667, 0.3788], ["Si", 0.8333, 0.1667, 0.3788], ["C", 0.1667, 0.6667, 0.3651], ["C", 0.3333, 0.0, 0.3651], ["C", 0.1667, 0.1667, 0.3651], ["C", 0.3333, 0.5, 0.3651], ["C", 0.5, 0.8333, 0.3651], ["C", 0.5, 0.3333, 0.3651], ["C", 0.6667, 0.6667, 0.3651], ["C", 0.8333, 0.0, 0.3651], ["C", 0.6667, 0.1667, 0.3651], ["C", 0.8333, 0.5, 0.3651], ["C", 0.0, 0.8333, 0.3651], ["C", 0.0, 0.3333, 0.3651], ["H", 0.1667, 0.6667, 0.3417], ["H", 0.3333, 0.0, 0.3417], ["H", 0.1667, 0.1667, 0.3417], ["H", 0.3333, 0.5, 0.3417], ["H", 0.5, 0.8333, 0.3417], ["H", 0.5, 0.3333, 0.3417], ["H", 0.6667, 0.6667, 0.3417], ["H", 0.8333, 0.0, 0.3417], ["H", 0.6667, 0.1667, 0.3417], ["H", 0.8333, 0.5, 0.3417], ["H", 0.0, 0.8333, 0.3417], ["H", 0.0, 0.3333, 0.3417], ["Si", 0.9989, 0.5011, 0.0018], ["Si", 0.1698, 0.8397, 0.9992], ["Si", 0.0065, 0.0054, 0.9959], ["Si", 0.165, 0.3346, 0.001], ["Si", 0.332, 0.6655, 0.9983], ["Si", 0.3392, 0.1741, 0.0011], ["Si", 0.4938, 0.5005, 0.9984], ["Si", 0.6678, 0.841, 0.9978], ["Si", 0.5009, 0.0109, 0.9998], ["Si", 0.6678, 0.3385, 0.0037], ["Si", 0.835, 0.6668, 0.999], ["Si", 0.827, 0.1676, 0.0006], ["C", 0.1685, 0.6706, 0.0123], ["C", 0.334, 0.0037, 0.0145], ["C", 0.1679, 0.1687, 0.0131], ["C", 0.332, 0.5025, 0.0144], ["C", 0.4988, 0.8378, 0.0113], ["C", 0.5005, 0.3404, 0.0147], ["C", 0.6655, 0.6698, 0.0105], ["C", 0.8369, 0.0027, 0.0119], ["C", 0.665, 0.1693, 0.0158], ["C", 0.8349, 0.5046, 0.0158], ["C", 0.0003, 0.8364, 0.012], ["C", 0.9973, 0.3326, 0.0138], ["Si", 0.1675, 0.6679, 0.0546], ["Si", 0.3335, 0.0004, 0.0553], ["Si", 0.1664, 0.1664, 0.0547], ["Si", 0.3334, 0.5005, 0.0551], ["Si", 0.4996, 0.8341, 0.0541], ["Si", 0.4994, 0.3347, 0.0555], ["Si", 0.6664, 0.6673, 0.0539], ["Si", 0.8347, 0.0001, 0.0542], ["Si", 0.6661, 0.1665, 0.056], ["Si", 0.8338, 0.5012, 0.056], ["Si", 0.0, 0.8342, 0.0541], ["Si", 0.9993, 0.3327, 0.0552], ["C", 0.1667, 0.5, 0.0687], ["C", 0.3333, 0.8333, 0.0687], ["C", 0.1667, 1.0, 0.0687], ["C", 0.3333, 0.3333, 0.0687], ["C", 0.5, 0.6667, 0.0687], ["C", 0.5, 0.1667, 0.0687], ["C", 0.6667, 0.5, 0.0687], ["C", 0.8333, 0.8333, 0.0687], ["C", 0.6667, 1.0, 0.0687], ["C", 0.8333, 0.3333, 0.0687], ["C", 0.0, 0.6667, 0.0687], ["C", 0.0, 0.1667, 0.0687], ["Si", 0.1667, 0.5, 0.1101], ["Si", 0.3333, 0.8333, 0.1101], ["Si", 0.1667, 1.0, 0.1101], ["Si", 0.3333, 0.3333, 0.1101], ["Si", 0.5, 0.6667, 0.1101], ["Si", 0.5, 0.1667, 0.1101], ["Si", 0.6667, 0.5, 0.1101], ["Si", 0.8333, 0.8333, 0.1101], ["Si", 0.6667, 1.0, 0.1101], ["Si", 0.8333, 0.3333, 0.1101], ["Si", 0.0, 0.6667, 0.1101], ["Si", 0.0, 0.1667, 0.1101], ["C", 0.1667, 0.6667, 0.1239], ["C", 0.3333, 0.0, 0.1239], ["C", 0.1667, 0.1667, 0.1239], ["C", 0.3333, 0.5, 0.1239], ["C", 0.5, 0.8333, 0.1239], ["C", 0.5, 0.3333, 0.1239], ["C", 0.6667, 0.6667, 0.1239], ["C", 0.8333, 0.0, 0.1239], ["C", 0.6667, 0.1667, 0.1239], ["C", 0.8333, 0.5, 0.1239], ["C", 0.0, 0.8333, 0.1239], ["C", 0.0, 0.3333, 0.1239], ["Si", 0.1667, 0.6667, 0.1651], ["Si", 0.3333, 0.0, 0.1651], ["Si", 0.1667, 0.1667, 0.1651], ["Si", 0.3333, 0.5, 0.1651], ["Si", 0.5, 0.8333, 0.1651], ["Si", 0.5, 0.3333, 0.1651], ["Si", 0.6667, 0.6667, 0.1651], ["Si", 0.8333, 0.0, 0.1651], ["Si", 0.6667, 0.1667, 0.1651], ["Si", 0.8333, 0.5, 0.1651], ["Si", 0.0, 0.8333, 0.1651], ["Si", 0.0, 0.3333, 0.1651], ["C", 1.0, 0.5, 0.1787], ["C", 0.1667, 0.8333, 0.1787], ["C", 0.0, 0.0, 0.1787], ["C", 0.1667, 0.3333, 0.1787], ["C", 0.3333, 0.6667, 0.1787], ["C", 0.3333, 0.1667, 0.1787], ["C", 0.5, 0.5, 0.1787], ["C", 0.6667, 0.8333, 0.1787], ["C", 0.5, 1.0, 0.1787], ["C", 0.6667, 0.3333, 0.1787], ["C", 0.8333, 0.6667, 0.1787], ["C", 0.8333, 0.1667, 0.1787], ["Si", 1.0, 0.5, 0.2201], ["Si", 0.1667, 0.8333, 0.2201], ["Si", 0.0, 0.0, 0.2201], ["Si", 0.1667, 0.3333, 0.2201], ["Si", 0.3333, 0.6667, 0.2201], ["Si", 0.3333, 0.1667, 0.2201], ["Si", 0.5, 0.5, 0.2201], ["Si", 0.6667, 0.8333, 0.2201], ["Si", 0.5, 1.0, 0.2201], ["Si", 0.6667, 0.3333, 0.2201], ["Si", 0.8333, 0.6667, 0.2201], ["Si", 0.8333, 0.1667, 0.2201], ["C", 0.1667, 0.6667, 0.2339], ["C", 0.3333, 0.0, 0.2339], ["C", 0.1667, 0.1667, 0.2339], ["C", 0.3333, 0.5, 0.2339], ["C", 0.5, 0.8333, 0.2339], ["C", 0.5, 0.3333, 0.2339], ["C", 0.6667, 0.6667, 0.2339], ["C", 0.8333, 0.0, 0.2339], ["C", 0.6667, 0.1667, 0.2339], ["C", 0.8333, 0.5, 0.2339], ["C", 0.0, 0.8333, 0.2339], ["C", 0.0, 0.3333, 0.2339], ["H", 0.1667, 0.6667, 0.2573], ["H", 0.3333, 0.0, 0.2573], ["H", 0.1667, 0.1667, 0.2573], ["H", 0.3333, 0.5, 0.2573], ["H", 0.5, 0.8333, 0.2573], ["H", 0.5, 0.3333, 0.2573], ["H", 0.6667, 0.6667, 0.2573], ["H", 0.8333, 0.0, 0.2573], ["H", 0.6667, 0.1667, 0.2573], ["H", 0.8333, 0.5, 0.2573], ["H", 0.0, 0.8333, 0.2573], ["H", 0.0, 0.3333, 0.2573], ["N", 0.3103, 0.2736, 0.8791], ["O", 0.3781, 0.7414, 0.8216], ["O", 0.0216, 0.0239, 0.8965], ["Si", 0.818, 0.504, 0.7003], ["Si", 0.3107, 0.4843, 0.9495], ["Be", 0.3824, 0.2108, 0.9038], ["Si", 0.7196, 0.8438, 0.8541], ["O", 0.8411, 0.4528, 0.9201], ["N", 0.4918, 0.3353, 0.7365], ["Si", 0.0237, 0.823, 0.7058], ["Si", 0.4929, 0.3897, 0.703], ["Be", 0.9146, 0.3084, 0.8611], ["N", 0.8278, 0.7491, 0.7703], ["Be", 0.211, 0.3466, 0.6735], ["N", 0.9508, 0.6628, 0.6858], ["O", 0.6425, 0.6989, 0.6762], ["O", 0.3775, 0.1455, 0.7829], ["Si", 0.6623, 0.5783, 0.6559], ["Be", 0.4543, 0.9768, 0.7448], ["N", 0.3986, 0.8378, 0.7654], ["N", 0.0898, 0.0315, 0.7763], ["O", 0.5157, 0.0336, 0.8083], ["N", 0.6702, 0.3442, 0.9665], ["N", 0.5947, 0.9803, 0.9131], ["N", 0.7935, 0.4939, 0.7365], ["Si", 0.496, 0.168, 0.6482], ["O", 0.8469, 0.2012, 0.6354], ["O", 0.6819, 0.8401, 0.6312], ["O", 0.9333, 0.1062, 0.8166], ["O", 0.4463, 0.1714, 0.6826], ["O", 0.2792, 0.4577, 0.9148], ["O", 0.0461, 0.2772, 0.8745], ["Be", 0.031, 0.1743, 0.6511], ["N", 0.6636, 0.3085, 0.6365], ["Be", 0.3201, 0.6689, 0.8543], ["Be", 0.7063, 0.862, 0.6631], ["N", 0.3565, 0.1706, 0.9634], ["O", 0.3488, 0.0403, 0.7338], ["Si", 0.5246, 0.2027, 0.9497], ["Si", 0.334, 0.0143, 0.6992], ["N", 0.8882, 0.3486, 0.8271], ["N", 0.5452, 0.2472, 0.9131], ["Be", 0.1389, 0.8487, 0.8406], ["Si", 0.9241, 0.247, 0.8032], ["O", 0.4917, 0.7153, 0.7203], ["Be", 0.02, 0.6605, 0.6532], ["N", 0.0413, 0.0163, 0.9581], ["O", 0.7372, 0.4779, 0.8751], ["O", 0.2057, 0.0053, 0.8583], ["Si", 0.7099, 0.7983, 0.7831], ["Si", 0.7142, 0.3496, 0.8974], ["Be", 0.1496, 0.0081, 0.8896], ["O", 0.6096, 0.081, 0.7381], ["N", 0.9756, 0.4989, 0.637], ["O", 0.9781, 0.4934, 0.9665], ["O", 0.6606, 0.9576, 0.6781], ["Si", 0.4973, 0.899, 0.6678], ["N", 0.6744, 0.8113, 0.8186], ["N", 0.0884, 0.3072, 0.7861], ["O", 0.2675, 0.5516, 0.7497], ["Si", 0.5093, 0.1818, 0.8057], ["Si", 0.2017, 0.0201, 0.9499], ["O", 0.6673, 0.8665, 0.9618], ["O", 0.4651, 0.2225, 0.8367], ["Si", 0.3028, 0.1799, 0.8487], ["N", 0.049, 0.2282, 0.6848], ["O", 0.3642, 0.178, 0.6325], ["O", 0.2782, 0.5129, 0.8587], ["Si", 0.7511, 0.0872, 0.7508], ["O", 0.3258, 0.6374, 0.9622], ["Be", 0.2153, 0.9989, 0.7895], ["O", 0.8048, 0.6519, 0.6347], ["Si", 0.9016, 0.6377, 0.7589], ["Si", 0.7068, 0.0135, 0.9434], ["Be", 0.644, 0.381, 0.7526], ["O", 0.3326, 0.7787, 0.8797], ["O", 0.778, 0.552, 0.8248], ["O", 0.2185, 0.2035, 0.8221], ["O", 0.8031, 0.199, 0.7779], ["O", 0.4029, 0.9128, 0.694], ["O", 0.2543, 0.0439, 0.9155], ["Si", 0.4684, 0.6369, 0.6889], ["Si", 0.8205, 0.4437, 0.8089], ["O", 0.172, 0.3486, 0.9652], ["Si", 0.4164, 0.7008, 0.7525], ["O", 0.8426, 0.3531, 0.6862], ["O", 0.5256, 0.6804, 0.777], ["O", 0.0124, 0.7158, 0.8562], ["O", 0.9937, 0.0331, 0.6351], ["Be", 0.9658, 0.1042, 0.8781], ["N", 0.6529, 0.466, 0.6838], ["N", 0.9574, 0.9377, 0.717], ["O", 0.7794, 0.2466, 0.8831], ["O", 0.4149, 0.7171, 0.6648], ["O", 0.5242, 0.5062, 0.6335], ["O", 0.7946, 0.1529, 0.9655], ["O", 0.1721, 0.3257, 0.6368], ["O", 0.9349, 0.5489, 0.7843], ["Be", 0.9269, 0.2594, 0.6992], ["O", 0.1864, 0.8686, 0.9635], ["O", 0.8026, 0.0132, 0.8667], ["O", 0.5173, 0.0478, 0.9636], ["N", 0.3823, 0.4499, 0.6885], ["O", 0.1724, 0.9396, 0.6879], ["O", 0.7413, 0.9377, 0.7626], ["O", 0.8772, 0.1531, 0.7255], ["Be", 0.9738, 0.0921, 0.7087], ["Si", 0.8353, 0.3418, 0.6492], ["Si", 0.3655, 0.868, 0.8011], ["Be", 0.3888, 0.1828, 0.7503], ["Be", 0.507, 0.7252, 0.8108], ["Si", 0.2321, 0.3832, 0.8816], ["O", 0.5643, 0.7762, 0.8722], ["Be", 0.9713, 0.0353, 0.9279], ["Si", 0.9779, 0.8982, 0.753], ["O", 0.8368, 0.6365, 0.9634], ["O", 0.1327, 0.7942, 0.6353], ["Si", 0.8384, 0.6287, 0.8568], ["O", 0.46, 0.4912, 0.9624], ["O", 0.7919, 0.7494, 0.8644], ["N", 0.4875, 0.0033, 0.6389], ["O", 0.6544, 0.3293, 0.7904], ["Be", 0.178, 0.4357, 0.7681], ["Be", 0.751, 0.0836, 0.8935], ["N", 0.2167, 0.8754, 0.8087], ["Si", 0.8311, 0.4845, 0.9536], ["Si", 0.0881, 0.156, 0.7987], ["O", 0.8484, 0.0701, 0.9211], ["N", 0.0431, 0.7813, 0.7417], ["Si", 0.4903, 0.8464, 0.8921]]}, "structure_after_r2scan": {"lattice_angstrom": [[9.228, 5.328, 0.0], [-9.228, 5.328, 0.0], [0.0, 0.0, 45.752]], "sites_fractional": [["Si", 0.997, 0.4978, 0.6001], ["Si", 0.1596, 0.8273, 0.6013], ["Si", 0.9987, 0.0036, 0.6007], ["Si", 0.168, 0.3306, 0.6011], ["Si", 0.3324, 0.6649, 0.5927], ["Si", 0.3347, 0.1653, 0.5976], ["Si", 0.5064, 0.5005, 0.5983], ["Si", 0.6724, 0.8344, 0.5975], ["Si", 0.4964, 0.9956, 0.6004], ["Si", 0.6656, 0.3291, 0.5984], ["Si", 0.8285, 0.664, 0.5988], ["Si", 0.834, 0.1681, 0.599], ["C", 0.165, 0.6639, 0.5856], ["C", 0.3294, 0.994, 0.586], ["C", 0.1684, 0.1668, 0.5857], ["C", 0.3349, 0.498, 0.5869], ["C", 0.5002, 0.8322, 0.5859], ["C", 0.5012, 0.3329, 0.5845], ["C", 0.6665, 0.6662, 0.5838], ["C", 0.8347, 0.0035, 0.5847], ["C", 0.6641, 0.1617, 0.5851], ["C", 0.8316, 0.4986, 0.5851], ["C", 0.9966, 0.8332, 0.5868], ["C", 0.003, 0.3338, 0.5859], ["Si", 0.1658, 0.6661, 0.5436], ["Si", 0.3321, 0.9986, 0.5445], ["Si", 0.1662, 0.1662, 0.5444], ["Si", 0.3331, 0.4988, 0.5437], ["Si", 0.5002, 0.8341, 0.5434], ["Si", 0.5011, 0.3336, 0.5437], ["Si", 0.6674, 0.6664, 0.5434], ["Si", 0.8343, 0.0012, 0.544], ["Si", 0.666, 0.1655, 0.5441], ["Si", 0.8324, 0.4993, 0.5441], ["Si", 0.9994, 0.834, 0.5449], ["Si", 0.0004, 0.3329, 0.5445], ["C", 0.1667, 0.5, 0.5303], ["C", 0.3333, 0.8333, 0.5303], ["C", 0.1667, 1.0, 0.5303], ["C", 0.3333, 0.3333, 0.5303], ["C", 0.5, 0.6667, 0.5303], ["C", 0.5, 0.1667, 0.5303], ["C", 0.6667, 0.5, 0.5303], ["C", 0.8333, 0.8333, 0.5303], ["C", 0.6667, 1.0, 0.5303], ["C", 0.8333, 0.3333, 0.5303], ["C", 0.0, 0.6667, 0.5303], ["C", 0.0, 0.1667, 0.5303], ["Si", 0.1667, 0.5, 0.4889], ["Si", 0.3333, 0.8333, 0.4889], ["Si", 0.1667, 1.0, 0.4889], ["Si", 0.3333, 0.3333, 0.4889], ["Si", 0.5, 0.6667, 0.4889], ["Si", 0.5, 0.1667, 0.4889], ["Si", 0.6667, 0.5, 0.4889], ["Si", 0.8333, 0.8333, 0.4889], ["Si", 0.6667, 1.0, 0.4889], ["Si", 0.8333, 0.3333, 0.4889], ["Si", 0.0, 0.6667, 0.4889], ["Si", 0.0, 0.1667, 0.4889], ["C", 0.1667, 0.6667, 0.4751], ["C", 0.3333, 0.0, 0.4751], ["C", 0.1667, 0.1667, 0.4751], ["C", 0.3333, 0.5, 0.4751], ["C", 0.5, 0.8333, 0.4751], ["C", 0.5, 0.3333, 0.4751], ["C", 0.6667, 0.6667, 0.4751], ["C", 0.8333, 0.0, 0.4751], ["C", 0.6667, 0.1667, 0.4751], ["C", 0.8333, 0.5, 0.4751], ["C", 0.0, 0.8333, 0.4751], ["C", 0.0, 0.3333, 0.4751], ["Si", 0.1667, 0.6667, 0.4339], ["Si", 0.3333, 0.0, 0.4339], ["Si", 0.1667, 0.1667, 0.4339], ["Si", 0.3333, 0.5, 0.4339], ["Si", 0.5, 0.8333, 0.4339], ["Si", 0.5, 0.3333, 0.4339], ["Si", 0.6667, 0.6667, 0.4339], ["Si", 0.8333, 0.0, 0.4339], ["Si", 0.6667, 0.1667, 0.4339], ["Si", 0.8333, 0.5, 0.4339], ["Si", 0.0, 0.8333, 0.4339], ["Si", 0.0, 0.3333, 0.4339], ["C", 1.0, 0.5, 0.4202], ["C", 0.1667, 0.8333, 0.4202], ["C", 0.0, 0.0, 0.4202], ["C", 0.1667, 0.3333, 0.4202], ["C", 0.3333, 0.6667, 0.4202], ["C", 0.3333, 0.1667, 0.4202], ["C", 0.5, 0.5, 0.4202], ["C", 0.6667, 0.8333, 0.4202], ["C", 0.5, 1.0, 0.4202], ["C", 0.6667, 0.3333, 0.4202], ["C", 0.8333, 0.6667, 0.4202], ["C", 0.8333, 0.1667, 0.4202], ["Si", 1.0, 0.5, 0.3788], ["Si", 0.1667, 0.8333, 0.3788], ["Si", 0.0, 0.0, 0.3788], ["Si", 0.1667, 0.3333, 0.3788], ["Si", 0.3333, 0.6667, 0.3788], ["Si", 0.3333, 0.1667, 0.3788], ["Si", 0.5, 0.5, 0.3788], ["Si", 0.6667, 0.8333, 0.3788], ["Si", 0.5, 1.0, 0.3788], ["Si", 0.6667, 0.3333, 0.3788], ["Si", 0.8333, 0.6667, 0.3788], ["Si", 0.8333, 0.1667, 0.3788], ["C", 0.1667, 0.6667, 0.3651], ["C", 0.3333, 0.0, 0.3651], ["C", 0.1667, 0.1667, 0.3651], ["C", 0.3333, 0.5, 0.3651], ["C", 0.5, 0.8333, 0.3651], ["C", 0.5, 0.3333, 0.3651], ["C", 0.6667, 0.6667, 0.3651], ["C", 0.8333, 0.0, 0.3651], ["C", 0.6667, 0.1667, 0.3651], ["C", 0.8333, 0.5, 0.3651], ["C", 0.0, 0.8333, 0.3651], ["C", 0.0, 0.3333, 0.3651], ["H", 0.1667, 0.6667, 0.3417], ["H", 0.3333, 0.0, 0.3417], ["H", 0.1667, 0.1667, 0.3417], ["H", 0.3333, 0.5, 0.3417], ["H", 0.5, 0.8333, 0.3417], ["H", 0.5, 0.3333, 0.3417], ["H", 0.6667, 0.6667, 0.3417], ["H", 0.8333, 0.0, 0.3417], ["H", 0.6667, 0.1667, 0.3417], ["H", 0.8333, 0.5, 0.3417], ["H", 0.0, 0.8333, 0.3417], ["H", 0.0, 0.3333, 0.3417], ["Si", 0.9984, 0.4991, 0.0018], ["Si", 0.1696, 0.8371, 0.9996], ["Si", 0.0066, 0.0028, 0.9961], ["Si", 0.165, 0.3328, 0.0011], ["Si", 0.3315, 0.6628, 0.9985], ["Si", 0.3392, 0.1719, 0.001], ["Si", 0.494, 0.4988, 0.9988], ["Si", 0.6679, 0.8383, 0.9983], ["Si", 0.5005, 0.008, 0.0001], ["Si", 0.6675, 0.3358, 0.0038], ["Si", 0.8343, 0.6644, 0.9993], ["Si", 0.8266, 0.1646, 0.0006], ["C", 0.1683, 0.6683, 0.0124], ["C", 0.3339, 0.0018, 0.0147], ["C", 0.168, 0.1672, 0.0132], ["C", 0.3319, 0.5006, 0.0146], ["C", 0.4985, 0.8352, 0.0114], ["C", 0.5005, 0.3383, 0.0147], ["C", 0.6656, 0.668, 0.0109], ["C", 0.837, 0.0008, 0.0122], ["C", 0.6653, 0.1673, 0.0159], ["C", 0.8345, 0.5024, 0.0159], ["C", 0.9999, 0.8338, 0.0123], ["C", 0.9971, 0.3308, 0.0137], ["Si", 0.1674, 0.6674, 0.0545], ["Si", 0.3335, 0.0001, 0.0552], ["Si", 0.1665, 0.1661, 0.0546], ["Si", 0.3333, 0.5002, 0.0552], ["Si", 0.4993, 0.8336, 0.0541], ["Si", 0.4993, 0.3343, 0.0554], ["Si", 0.6664, 0.6669, 0.0539], ["Si", 0.8349, 0.9999, 0.0541], ["Si", 0.6662, 0.1663, 0.0559], ["Si", 0.8336, 0.5007, 0.056], ["Si", 0.9997, 0.8336, 0.0541], ["Si", 0.999, 0.3323, 0.055], ["C", 0.1667, 0.5, 0.0687], ["C", 0.3333, 0.8333, 0.0687], ["C", 0.1667, 1.0, 0.0687], ["C", 0.3333, 0.3333, 0.0687], ["C", 0.5, 0.6667, 0.0687], ["C", 0.5, 0.1667, 0.0687], ["C", 0.6667, 0.5, 0.0687], ["C", 0.8333, 0.8333, 0.0687], ["C", 0.6667, 1.0, 0.0687], ["C", 0.8333, 0.3333, 0.0687], ["C", 0.0, 0.6667, 0.0687], ["C", 0.0, 0.1667, 0.0687], ["Si", 0.1667, 0.5, 0.1101], ["Si", 0.3333, 0.8333, 0.1101], ["Si", 0.1667, 1.0, 0.1101], ["Si", 0.3333, 0.3333, 0.1101], ["Si", 0.5, 0.6667, 0.1101], ["Si", 0.5, 0.1667, 0.1101], ["Si", 0.6667, 0.5, 0.1101], ["Si", 0.8333, 0.8333, 0.1101], ["Si", 0.6667, 1.0, 0.1101], ["Si", 0.8333, 0.3333, 0.1101], ["Si", 0.0, 0.6667, 0.1101], ["Si", 0.0, 0.1667, 0.1101], ["C", 0.1667, 0.6667, 0.1239], ["C", 0.3333, 0.0, 0.1239], ["C", 0.1667, 0.1667, 0.1239], ["C", 0.3333, 0.5, 0.1239], ["C", 0.5, 0.8333, 0.1239], ["C", 0.5, 0.3333, 0.1239], ["C", 0.6667, 0.6667, 0.1239], ["C", 0.8333, 0.0, 0.1239], ["C", 0.6667, 0.1667, 0.1239], ["C", 0.8333, 0.5, 0.1239], ["C", 0.0, 0.8333, 0.1239], ["C", 0.0, 0.3333, 0.1239], ["Si", 0.1667, 0.6667, 0.1651], ["Si", 0.3333, 0.0, 0.1651], ["Si", 0.1667, 0.1667, 0.1651], ["Si", 0.3333, 0.5, 0.1651], ["Si", 0.5, 0.8333, 0.1651], ["Si", 0.5, 0.3333, 0.1651], ["Si", 0.6667, 0.6667, 0.1651], ["Si", 0.8333, 0.0, 0.1651], ["Si", 0.6667, 0.1667, 0.1651], ["Si", 0.8333, 0.5, 0.1651], ["Si", 0.0, 0.8333, 0.1651], ["Si", 0.0, 0.3333, 0.1651], ["C", 1.0, 0.5, 0.1787], ["C", 0.1667, 0.8333, 0.1787], ["C", 0.0, 0.0, 0.1787], ["C", 0.1667, 0.3333, 0.1787], ["C", 0.3333, 0.6667, 0.1787], ["C", 0.3333, 0.1667, 0.1787], ["C", 0.5, 0.5, 0.1787], ["C", 0.6667, 0.8333, 0.1787], ["C", 0.5, 1.0, 0.1787], ["C", 0.6667, 0.3333, 0.1787], ["C", 0.8333, 0.6667, 0.1787], ["C", 0.8333, 0.1667, 0.1787], ["Si", 1.0, 0.5, 0.2201], ["Si", 0.1667, 0.8333, 0.2201], ["Si", 0.0, 0.0, 0.2201], ["Si", 0.1667, 0.3333, 0.2201], ["Si", 0.3333, 0.6667, 0.2201], ["Si", 0.3333, 0.1667, 0.2201], ["Si", 0.5, 0.5, 0.2201], ["Si", 0.6667, 0.8333, 0.2201], ["Si", 0.5, 1.0, 0.2201], ["Si", 0.6667, 0.3333, 0.2201], ["Si", 0.8333, 0.6667, 0.2201], ["Si", 0.8333, 0.1667, 0.2201], ["C", 0.1667, 0.6667, 0.2339], ["C", 0.3333, 0.0, 0.2339], ["C", 0.1667, 0.1667, 0.2339], ["C", 0.3333, 0.5, 0.2339], ["C", 0.5, 0.8333, 0.2339], ["C", 0.5, 0.3333, 0.2339], ["C", 0.6667, 0.6667, 0.2339], ["C", 0.8333, 0.0, 0.2339], ["C", 0.6667, 0.1667, 0.2339], ["C", 0.8333, 0.5, 0.2339], ["C", 0.0, 0.8333, 0.2339], ["C", 0.0, 0.3333, 0.2339], ["H", 0.1667, 0.6667, 0.2573], ["H", 0.3333, 0.0, 0.2573], ["H", 0.1667, 0.1667, 0.2573], ["H", 0.3333, 0.5, 0.2573], ["H", 0.5, 0.8333, 0.2573], ["H", 0.5, 0.3333, 0.2573], ["H", 0.6667, 0.6667, 0.2573], ["H", 0.8333, 0.0, 0.2573], ["H", 0.6667, 0.1667, 0.2573], ["H", 0.8333, 0.5, 0.2573], ["H", 0.0, 0.8333, 0.2573], ["H", 0.0, 0.3333, 0.2573], ["N", 0.3125, 0.2654, 0.8791], ["O", 0.38, 0.7307, 0.8215], ["O", 0.021, 0.0136, 0.8963], ["Si", 0.8197, 0.4981, 0.7003], ["Si", 0.3114, 0.4805, 0.9495], ["Be", 0.3829, 0.2021, 0.9038], ["Si", 0.7197, 0.8334, 0.854], ["O", 0.8389, 0.4505, 0.9201], ["N", 0.4921, 0.3282, 0.7369], ["Si", 0.0261, 0.816, 0.7059], ["Si", 0.4959, 0.3882, 0.7038], ["Be", 0.9169, 0.3003, 0.8617], ["N", 0.8305, 0.7392, 0.7704], ["Be", 0.2149, 0.3444, 0.674], ["N", 0.9534, 0.6562, 0.6858], ["O", 0.6448, 0.6956, 0.6766], ["O", 0.382, 0.1347, 0.783], ["Si", 0.6629, 0.574, 0.6562], ["Be", 0.4552, 0.9689, 0.7452], ["N", 0.3986, 0.8288, 0.7656], ["N", 0.094, 0.0233, 0.7762], ["O", 0.5187, 0.0221, 0.809], ["N", 0.67, 0.3402, 0.9665], ["N", 0.5956, 0.9704, 0.9135], ["N", 0.7952, 0.484, 0.7364], ["Si", 0.4958, 0.163, 0.6484], ["O", 0.8451, 0.1975, 0.6354], ["O", 0.6835, 0.8379, 0.6315], ["O", 0.941, 0.1, 0.8171], ["O", 0.4478, 0.163, 0.6827], ["O", 0.282, 0.4504, 0.9149], ["O", 0.0485, 0.2683, 0.8747], ["Be", 0.039, 0.171, 0.6515], ["N", 0.6629, 0.3046, 0.6368], ["Be", 0.3236, 0.6602, 0.8542], ["Be", 0.7065, 0.8577, 0.6633], ["N", 0.3567, 0.1666, 0.9633], ["O", 0.3497, 0.0324, 0.7339], ["Si", 0.525, 0.1973, 0.9497], ["Si", 0.3355, 0.0068, 0.6993], ["N", 0.8899, 0.3388, 0.8275], ["N", 0.5459, 0.2395, 0.9131], ["Be", 0.1409, 0.8406, 0.8408], ["Si", 0.9293, 0.2396, 0.8035], ["O", 0.4936, 0.7123, 0.7201], ["Be", 0.0214, 0.6564, 0.6531], ["N", 0.0423, 0.0118, 0.9583], ["O", 0.7394, 0.467, 0.8742], ["O", 0.2065, 0.9967, 0.8585], ["Si", 0.7118, 0.7886, 0.783], ["Si", 0.7151, 0.3417, 0.8973], ["Be", 0.1479, 0.9959, 0.8896], ["O", 0.6113, 0.0732, 0.7391], ["N", 0.9747, 0.495, 0.637], ["O", 0.9757, 0.4909, 0.9666], ["O", 0.6603, 0.9529, 0.6783], ["Si", 0.4974, 0.894, 0.6676], ["N", 0.6751, 0.8007, 0.8184], ["N", 0.0932, 0.3, 0.7863], ["O", 0.2691, 0.5431, 0.7488], ["Si", 0.5122, 0.1701, 0.8061], ["Si", 0.202, 0.015, 0.95], ["O", 0.6697, 0.8599, 0.9623], ["O", 0.4675, 0.2095, 0.8373], ["Si", 0.3055, 0.171, 0.8488], ["N", 0.0537, 0.2231, 0.6852], ["O", 0.3642, 0.1736, 0.6327], ["O", 0.2817, 0.5045, 0.8589], ["Si", 0.7538, 0.0783, 0.751], ["O", 0.3236, 0.6319, 0.9624], ["Be", 0.2189, 0.99, 0.7897], ["O", 0.8053, 0.649, 0.635], ["Si", 0.9034, 0.6277, 0.7589], ["Si", 0.7091, 0.0053, 0.9434], ["Be", 0.6456, 0.3704, 0.7523], ["O", 0.3332, 0.7693, 0.8794], ["O", 0.78, 0.5431, 0.8241], ["O", 0.2249, 0.1954, 0.8216], ["O", 0.8085, 0.1896, 0.7781], ["O", 0.4026, 0.9038, 0.6941], ["O", 0.2536, 0.0351, 0.9156], ["Si", 0.47, 0.6334, 0.6888], ["Si", 0.8224, 0.4329, 0.8089], ["O", 0.173, 0.3456, 0.9654], ["Si", 0.4172, 0.6931, 0.7523], ["O", 0.8444, 0.347, 0.686], ["O", 0.5269, 0.6718, 0.7765], ["O", 0.0128, 0.7081, 0.8561], ["O", 0.9962, 0.0298, 0.6353], ["Be", 0.9689, 0.0949, 0.877], ["N", 0.6546, 0.4627, 0.6842], ["N", 0.9614, 0.9311, 0.7172], ["O", 0.7831, 0.2394, 0.8841], ["O", 0.4167, 0.712, 0.6643], ["O", 0.5248, 0.5035, 0.6339], ["O", 0.7924, 0.1447, 0.9657], ["O", 0.1733, 0.3232, 0.6369], ["O", 0.9365, 0.5375, 0.784], ["Be", 0.9289, 0.2521, 0.699], ["O", 0.1868, 0.8648, 0.964], ["O", 0.8037, 0.0036, 0.8668], ["O", 0.5158, 0.0438, 0.964], ["N", 0.3848, 0.4468, 0.6889], ["O", 0.1744, 0.9326, 0.6879], ["O", 0.7462, 0.9293, 0.7625], ["O", 0.8781, 0.1449, 0.7252], ["Be", 0.9774, 0.0858, 0.709], ["Si", 0.8349, 0.3377, 0.6491], ["Si", 0.3666, 0.8577, 0.8014], ["Be", 0.3895, 0.1743, 0.7506], ["Be", 0.508, 0.7155, 0.8104], ["Si", 0.2352, 0.3747, 0.8816], ["O", 0.5651, 0.7684, 0.8722], ["Be", 0.9721, 0.0271, 0.9276], ["Si", 0.98, 0.8893, 0.7531], ["O", 0.8344, 0.6328, 0.9638], ["O", 0.1341, 0.7906, 0.6353], ["Si", 0.8389, 0.6191, 0.8561], ["O", 0.4604, 0.4888, 0.9629], ["O", 0.7892, 0.7367, 0.8646], ["N", 0.4873, 0.9988, 0.6389], ["O", 0.6564, 0.3178, 0.7908], ["Be", 0.1768, 0.4266, 0.7671], ["Be", 0.7533, 0.0739, 0.8937], ["N", 0.2203, 0.8683, 0.8094], ["Si", 0.8291, 0.4817, 0.9535], ["Si", 0.0937, 0.149, 0.7985], ["O", 0.8502, 0.0624, 0.9216], ["N", 0.0445, 0.7719, 0.7417], ["Si", 0.4907, 0.8386, 0.892]]}, "definitions": "The barrier for holes is the channel's valence edge less the insulator's, and that for electrons is the insulator's conduction edge less the channel's. By our own rule, the glass's valence edge passes over one filled level for every 20 anions, which in oxides usually puts it 0.2 to 0.7 eV under the highest, and with nitrogen can put it further. Its conduction edge passes over up to as many empty levels that are spread over fewer than ten atoms.", "run_times": ["r²SCAN and HSE06 on the channel's crystal (8 atoms): 8 s on 16 vCPUs (Intel Xeon).", "melt, quench and vibrations of the glass with PET-MAD, 6 runs (131 atoms): 2,551 to 3,394 s each on 4 vCPUs (AMD EPYC).", "r²SCAN relaxation of the glass in the DFT code, 6 runs (131 atoms): 163 to 648 s each on 16 vCPUs (AMD EPYC, Intel Xeon).", "levels of the glass in the DFT code, once with HSE06 and twice with dielectric-dependent PBE0, 6 runs (131 atoms): 160 to 333 s each on 16 vCPUs (AMD EPYC, Intel Xeon).", "melt and quench of the insulator on the channel with PET-MAD, 10 runs (298 atoms): 1,390 to 1,984 s each on 16 vCPUs (AMD EPYC).", "r²SCAN relaxation of the stack in the DFT code, 10 runs (394 atoms): 148 to 304 s each on 16 vCPUs (AMD EPYC, Intel Xeon)."]}